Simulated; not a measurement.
{"formula": "Ba2TiS4", "space_group": "P2_1/m", "property": "point defect", "of": {"defect": "Cr on Ti's site"}, "method": {"name": "HSE06 supercell at one k-point, with the atoms held where r²SCAN+rVV10 left them after a search in PBEsol, and corrected for its size", "program": "VASP 6.6.1, with our DFT code for the band gap and the permittivities, and pydefect 0.10.1 for the correction", "known_error": "Twelve levels of V to Ni in five semiconductors, none an oxide or halide, lay 0.2 eV too near the valence band on average and up to 0.75."}, "notes": ["Charges from +2 to −2 were calculated, in a supercell of 56 atoms whose images lie 11.5 Å apart. There, at one mean-value k-point, away from Γ, VASP relaxed 26 defect structures with PBEsol, and then, with r²SCAN+rVV10, the best at each charge that the defect held. A relaxation stops, often at its first step in the second functional, once it is predicted to gain under 4 meV more in the first or 8 meV in the second, and that gain is counted. One that runs out of steps may have up to 50 meV left. The size correction (after Kumagai and Oba) uses a static permittivity of 9.8 to 15.8 by axis.", "VASP then ran HSE06 on five of the defect's structures and on the perfect cell, with the atoms held. Those are the states that were stable in r²SCAN or might become so, with any other spin that lay lowest in PBEsol but that neither of the two could hold, and the hybrid hasn't tested any other charge. The valence-band top is the perfect cell's highest level, moved by r²SCAN's step from its k-point to the true top, and the gap of 3.3 eV is HSE06's by our DFT code.", "Only the nearest neighbours are listed, so longer bonds may be left out.", "The remaining notes are on the crystal's structure and ground state.", "The gap in r²SCAN+rVV10 is typically 20 to 30% too narrow, by our tests."], "caution": "Some of these results are doubtful; see the notes after them.", "values": {"host_band_gap_eV": 3.3, "stable_charges": [1, 0, -1, -2], "transition_levels": [{"charges": "+1/0", "above_valence_band_eV": 0.5, "below_conduction_band_eV": 2.8}, {"charges": "0/-1", "above_valence_band_eV": 2.04, "below_conduction_band_eV": 1.26}, {"charges": "-1/-2", "above_valence_band_eV": 3.02, "below_conduction_band_eV": 0.28}]}, "structure": {"cell": {"a": 6.809, "b": 6.763, "c": 8.972, "beta": 109.54}, "sites": [["Ba", "2e", 0.2054, 0.25, 0.0388], ["Ba", "2e", 0.299, 0.25, 0.5794], ["Ti", "2e", 0.791, 0.25, 0.2116], ["S", "2e", 0.5777, 0.25, 0.3582], ["S", "2e", 0.63, 0.25, 0.9462], ["S", "4f", -0.0097, 0.0059, 0.7241]], "relaxed_in": "r²SCAN+rVV10", "starting_structure": "a calculated one from the Alexandria database"}, "ground_state": {"method": "r²SCAN+rVV10", "program": "our DFT code", "energy_above_hull_meV_per_atom": 0, "magnetic_order": "none"}, "notes_on_the_results": {"notes": ["As the Fermi level rises through the gap, the defect's charge goes from +1 to 0, then −1, then −2. (+1/0) lies 0.50 eV above the valence-band top and 2.80 eV below the conduction-band bottom. (0/−1) lies 2.04 eV above the valence-band top and 1.26 eV below the conduction-band bottom. (−1/−2) lies 3.02 eV above the valence-band top and 0.28 eV below the conduction-band bottom.", "Counting from the valence-band top, the study from r²SCAN+rVV10's energies, in the same gap, has (+2/+1) at 0.30 eV; (+1/0) at 0.85 eV; (0/−1) at 2.32 eV; (−1/−2) at 3.12 eV.", "At a charge of +1, with one unpaired electron and 82% of the atoms' spin on one Cr, it has 4 S at 2.11 to 2.14 Å, where Ti had 4 S at 2.23 to 2.26 Å. At a charge of 0, with two unpaired electrons and 90% of the atoms' spin on one Cr, it has 4 S at 2.16 to 2.19 Å, where Ti had 4 S at 2.23 to 2.26 Å. At a charge of −1, with three unpaired electrons and 94% of the atoms' spin on one Cr, it has 4 S at 2.23 to 2.28 Å, where Ti had 4 S at 2.23 to 2.26 Å. At a charge of −2, with four unpaired electrons and 94% of the atoms' spin on one Cr, it has 4 S at 2.29 to 2.38 Å, where Ti had 4 S at 2.23 to 2.26 Å.", "Where Cr has a partly filled d or f shell, its levels are less sure, since its structures and spins come from semilocal functionals, and a hybrid too can misplace such a shell. That near the conduction-band bottom, and at so high a charge, (−1/−2) may not lie in the gap at all, given the error of the correction for the cell's size.", "In the study in r²SCAN, the last electron at a charge of −2 is bound hardly more deeply, if at all, than one that traps itself in the perfect crystal, which gains 0.19 eV with its self-interaction avoided. So it may belong or pass to the host, and that charge may not be stable. HSE06 often makes so wide a gap too narrow, by a few tenths of an eV or, in the widest, by over 2 eV, so levels may lie further from one edge or both than is given, and one just inside the true gap may be missed.", "Another form of this crystal is 3 meV per atom lower, so this one may be unstable to a distortion that this supercell can't hold."]}, "run_times": {"this_property": ["Our DFT code, r²SCAN single point, 2 runs (14 atoms): 12 s (24 k-points) and 25 s (96 k-points) on 4 vCPUs (AMD EPYC).", "Our DFT code, r²SCAN single point with band energies, 3 runs (14 atoms, 24 k-points): from 9 s (bands at 50 k-points) to 17 s (bands at 86 k-points) on 16 vCPUs (AMD EPYC), summing to 36 s.", "Our DFT code, r²SCAN single point with band energies (14 atoms, 24 k-points, bands at 10 k-points): 15 s on 4 vCPUs (AMD EPYC).", "Our DFT code, HSE06 single point with band energies (14 atoms, 24 k-points, bands at 3 k-points): 2.7 min on 16 vCPUs (AMD EPYC).", "Our DFT code, r²SCAN single point with band energies (14 atoms, 72 k-points, bands at 4 k-points): 21 s on 4 vCPUs (Intel Xeon).", "Our DFT code, r²SCAN DFPT Γ-point phonons, permittivity and Born charges with their ground state (14 atoms, 40 k-points, further k-points of its own for the field's response): 42 s on 16 vCPUs (AMD EPYC).", "pydefect, finite-size charge corrections, 27 runs: 2 to 4 s each on 4 vCPUs, summing to 63 s.", "Its runs, timed or not, include those on the perfect crystal, and the semilocal search for the defect's structures."]}}